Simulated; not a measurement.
{"formula": "Rb2SrPuBr8", "space_group": "P-1", "property": "orbital make-up of the electronic states", "method": {"name": "r²SCAN+U (U = 1 eV on Pu), with Löwdin's projections of the states", "program": "dft", "known_error": "We haven't tested it with a U on an f shell, and without a U another choice of orbitals often changes a share by 10 to 60% of itself, and typically moves a centre by 0.1 eV, or by 0.3 for an early metal's d and 0.7 for a metal's p."}, "notes": ["The DFT code projects the states on free atoms' orbitals, made orthogonal by Löwdin's method, and our own script averages over energy, so counts and shares are approximate.", "A shell's centre is the mean energy of the middle 80% of its filled states, over all its element's atoms, and its marks are the means around their 10% and 90% points. Its count includes its share of the bonds, so a formally empty shell has one too.", "Energies are from the valence-band top, and states are counted down to −12 eV, or −17 for Rb 4p, Pu 6d and Br 4p. A shell may have gaps between its marks, so its centre is a mean and needn't be a level. Weight in a distant band can pull a mark far out, and the centre too.", "The U lowers the filled states of the shell that it acts on and raises the empty ones, so these figures depend on its size.", "In reality the 5f states of Pu are much changed by spin–orbit coupling and by correlation, which are left out, so their figures are only a rough guide.", "The shares of the highest filled and the lowest empty state are means over any states that are degenerate with them. Those within 0.3 eV can differ, since a flatter band nearby can outweigh that state.", "The rest of the states lies in shells that aren't named, such as most elements' outer s, or in no orbital, as between the atoms. Most metals' empty p shells aren't projected on, so their neighbours' counts and shares take in part of that weight.", "The empty d shell of Sr is projected on for the shares, and not for the counts.", "The d shells of Sr and Pu are wide enough to take in part of the neighbours' states, so their weight in the filled states can be too high.", "These states are calculated without spin–orbit coupling, which would split Br 4p and Rb 4p.", "The remaining notes are on the crystal's structure and ground state.", "r²SCAN+U can choose the wrong magnetic order, or give one to a crystal that really has none."], "caution": "The crystal's structure or ground state is in some doubt; see the notes after the results.", "values": {"filled_shells": {"Rb 4p": {"electrons_per_atom": 6.0, "centre_eV": -9.07, "lower_mark_eV": -9.1, "upper_mark_eV": -9.0}, "Pu 6d": {"electrons_per_atom": 2.3, "centre_eV": null, "lower_mark_eV": null, "upper_mark_eV": -1.6}, "Pu 5f": {"electrons_per_atom": 4.9, "centre_eV": -1.94, "lower_mark_eV": -2.5, "upper_mark_eV": -0.7}, "Br 4p": {"electrons_per_atom": 5.5, "centre_eV": -1.19, "lower_mark_eV": -2.4, "upper_mark_eV": -0.2}}, "shares_within_0.3_eV_of_the_valence_band_top_percent": {"Br 4p": 95, "Pu 5f": 2, "Sr 4d": 1, "the rest": 1}, "shares_within_0.3_eV_of_the_conduction_band_bottom_percent": {"Pu 5f": 81, "Br 4p": 18, "the rest": 1}, "shares_of_the_highest_filled_state_percent": {"Br 4p": 91, "Pu 5f": 8, "the rest": 1}, "shares_of_the_lowest_empty_state_percent": {"Pu 5f": 92, "Br 4p": 7, "the rest": 1}, "other_spins_edge_below_the_valence_band_top_eV": 0.03, "other_spins_edge_above_the_conduction_band_bottom_eV": 1.22, "top_and_bottom_have_opposite_spins": false}, "structure": {"cell": {"a": 6.488, "b": 8.67, "c": 9.235, "alpha": 79.65, "beta": 69.85, "gamma": 75.48}, "sites": [["Rb", "2i", 0.3592, 0.4626, 0.7822], ["Sr", "1a", 0, 0, 0], ["Pu", "1f", 0.5, 0, 0.5], ["Br", "2i", 0.1172, 0.8787, 0.669], ["Br", "2i", 0.1557, 0.6587, 0.0998], ["Br", "2i", 0.2675, 0.3083, 0.4728], ["Br", "2i", 0.4945, 0.0422, 0.7968]], "relaxed_in": "r²SCAN+U (U = 1 eV on Pu)", "starting_structure": "a calculated one from the Alexandria database"}, "ground_state": {"method": "r²SCAN+U", "program": "dft", "energy_above_hull_meV_per_atom": 56, "magnetic_order": "ferromagnetic", "kind_of_order_is_decided_in_this_method": false}, "notes_on_the_results": {"notes": ["Part of Pu 6d lies far down, among the s bands, which pull its lower mark down to −13.7 eV, and can pull its centre too, which comes out at −4.31 eV, so neither is given as a value.", "The highest energy at which Rb 4p holds most of the states is −8.98 eV, and the next band begins 5.85 eV above that.", "The remaining notes are on the crystal's structure and ground state.", "The crystal's relaxation moved far from the starting structure.", "The crystal's relaxation began in space group P2/m with 12 atoms in the primitive cell, and didn't keep that symmetry.", "The ground state's moments on plutonium are the spins alone, without the orbital moments that spin–orbit coupling brings. The real moments on plutonium, and their order, may be quite different, or they may vanish.", "The magnetic order is undecided, since the lowest states are too close to rank with confidence.", "The electrons with a U may settle in several states, and this is the lowest that a search found in this cell. An order of f orbitals can distort a crystal far more here than it really does."]}, "run_times": {"this_property": ["r²SCAN+U single point with density of states, 2 runs (12 atoms, 80 k-points, 490-point k-mesh for the density of states, spin-polarised): 3.1 to 3.3 min each on 16 vCPUs (Intel Xeon).", "Of these, the runs added for the analysis of the shells (methods run: r²SCAN+U) used 52 vCPU-minutes.", "Of these, the runs added for the analysis of the band edges (methods run: r²SCAN+U) used 49 vCPU-minutes.", "A calculation may also rest on runs that weren't added for it."]}}